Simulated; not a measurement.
{"formula": "AgTe5", "space_group": "Cm", "property": "optical response and colour of a metal", "method": {"name": "r²SCAN+rVV10", "program": "dft", "known_error": "In our tests on 21 metals, its reflectance near 633 nm missed the measured one by 4 percentage points in the median, but by 19 to 28 in copper, TiN and AuAl₂, and in an earlier test by 38 in VN."}, "notes": ["The spectrum is that of independent particles, without local fields or spin–orbit coupling. The free electrons' damping isn't calculated, but taken as 0.1 eV. The transitions between bands are smeared by 0.1 eV, and their lifetimes, which would smooth peaks and dips, are left out.", "A reflectance is a flat surface's at normal incidence, and the colour is that of its mirror reflection in daylight. They and ε are means over polarisations. The film is free-standing and has that mean ε, and the sunlight is AM1.5G. The sphere is far smaller than the wavelength, and a value for a range is a mean over photon energy.", "The lowest plasmon is taken as the first energy at which ε₁ rises through zero with an ε₂ under 2, or under 5 if that zero is sharp. The strongest peak of energy loss can lie far higher. Over 8 eV ε₁ often grazes zero, so the plasmon can be many eV wide, and another zero could have counted. Its energy hasn't been tested against measurement."], "structure": {"cell": {"a": 13.223, "b": 3.986, "c": 9.232, "beta": 122.49}, "sites": [["Ag", "2a", 0, 0, 0], ["Te", "2a", 0.1082, 0, 0.823], ["Te", "2a", 0.4109, 0, 0.111], ["Te", "2a", 0.435, 0, 0.5789], ["Te", "2a", 0.6157, 0, 0.4329], ["Te", "2a", 0.7676, 0, 0.3054]], "relaxed_in": "r²SCAN+rVV10", "starting_structure": "a calculated one from the Alexandria database"}, "values": {"unscreened_plasma_energy_of_free_electrons_eV": 2.11, "least_unscreened_plasma_energy_over_polarisations_eV": 1.13, "polarisation_of_plasmon_and_onset": "in the direction in which the crystal conducts best", "lowest_plasmon_eV": 16.04, "interband_onset_eV": null, "reflectance_percent": {"450 nm": 55, "550 nm": 52, "633 nm": 50, "650 nm": 49}, "permittivity_at_633_nm": {"ε1": 16, "ε2": 20}, "interband_ε2": {"0.5 eV": 28, "0.75 eV": 15, "1 eV": 7.0, "1.25 eV": 7.5, "1.5 eV": 11, "2 eV": 20, "3 eV": 16, "5 eV": 4.6}, "colour_CIELAB": {"L*": 77, "a*": -1, "b*": -3, "C*": 3}, "sunlight_absorbed_by_an_opaque_piece_percent": 53, "daylight_through_a_10_nm_film_percent": 18, "width_of_hyperbolic_range_eV": 0.0, "absorption_of_a_small_sphere_in_water_um2_per_um3": {"400 to 700 nm": 11, "700 to 1350 nm": 3.9}, "mean_interband_ε2_from_800_to_2500_nm": 12}, "ground_state": {"method": "r²SCAN+rVV10", "program": "dft", "energy_above_hull_meV_per_atom": 114, "magnetic_order": "none"}, "notes_on_the_results": {"notes": ["The free electrons' plasma energy is 2.11 eV (3.0 along b, 1.8 nearly perpendicular to the bc plane and 1.1 at 6° from c). The plasmon is given for light polarised in the direction in which the crystal conducts best. That polarisation's ε₁ first rises through zero at 1.03 eV, but with an ε₂ of 8.0 that is too damped to count as a plasmon. The lowest zero that is sharp, or has little loss, is the plasmon at 16.04 eV.", "Up to 8 eV, the mean ε₂ of the transitions between bands has local peaks of 27 at 2.3 eV and 5.6 at 6.2 eV. For light polarised in the direction in which the crystal conducts best, the ε₂ of the transitions between bands is already over 1 at 0.3 eV, the lowest energy that is looked at, so no onset is given. A clear window, in which it stays under 1 just above the plasmon, is looked for only where the plasmon lies under 5 eV.", "At 633 nm, depending on the polarisation, the reflectance runs from 46 to 53%, a contrast of 7 points.", "The absorption of a small sphere of it in water has no strong, clear peak between 0.5 and 5 eV, but rises to 77 μm² per μm³ by 5 eV. The sphere's plasmon needs ε₁ near −3.5 and a small ε₂.", "From 4.02 eV to 6.46 eV, ε₁ is negative for one polarisation and positive for another, and that is the widest of several such stretches. But to count as hyperbolic it has to be larger in size than ε₂ in both, and no such range is 0.05 eV wide. Within that stretch it comes nearest at 5.46 eV, where ε is −1.4 + 4.0i nearly perpendicular to the bc plane and 1.1 + 3.4i along b.", "The remaining notes are on the crystal's structure and ground state.", "Another structure of this formula, one from Alexandria in space group Cmcm, lies 90 meV per atom below the crystal."]}, "run_times": {"this_property": ["r²SCAN+rVV10 single point with independent-particle optics (6 atoms, 300 k-points, 105 bands, k·p interpolation between the k-points): 3.6 min on 4 vCPUs (Intel Xeon)."]}}